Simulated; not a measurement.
{"step": "TiI* + H* → Ti* + HI*", "face": "TiN(100)", "about": "Part of a network of reactions for the thermal atomic layer deposition of TiN on itself. The slab was cut from the crystal at rev-vdW-DF2's lattice (a = 4.230 Å), and is 6.4 Å thick, with its lowest 50% of atoms held and N and Ti outermost. In rev-vdW-DF2 it had the lowest surface energy of 6 endings with the film's own formula, of 6 low-index faces that aren't polar, each in its smallest cell. In rev-vdW-DF2's tests of this slab with Cl, CO and an adatom, a finer k-mesh than the energies' moved an energy of adsorption by up to 0.03 eV (1.4%), a wider cell (where the site was the same) by 0.010 eV (0.5%), and more held layers by 0.12 eV (6.2%), where the percentages are of those energies' mean size. Its low work function can bring the program's warning of density in the vacuum, but 7.5 Å more vacuum moved the energies of NH₃, NH₂ and Br by under 0.001 eV (0.1% of their binding). Vibrations are taken on a rigid slab, so by the reduced mass the stretch of a bond to one of its N, other than H's, can be a quarter or more too low.", "method": "Plane-wave PAW DFT in our DFT code. rev-vdW-DF2 made the structures and vibrations, from starts that learned potentials proposed, and r²SCAN+rVV10, optB88-vdW and RPBE are single points on those structures. optB88-vdW is close kin to rev-vdW-DF2, so their agreement shows little, and RPBE has no dispersion, so it binds large fragments too weakly. A star marks what is adsorbed. Each fragment is alone in its cell on a clean face, where a film that grows is crowded and rough. Energies are electronic, with no zero-point energy unless they say so. The slab is Ti48N48, with its lowest 48 atoms held, in a cell of 1.07 nm² by 22.5 Å, with a dipole correction. Its k-mesh is 2×2 shifted for structures and 3×3 for energies, which are extrapolated from a Gaussian smearing of 0.2 eV. Each energy had a search for lower electronic states. rev-vdW-DF2's also tested for a magnet, and the other methods have spin only where it found one. Wavenumbers are with the slab held still, so by the reduced mass the stretch of a bond to one of its atoms is too low, by up to about half where that atom is much the lighter. Reactants and products are each at their lowest found, and apart, from runs that aren't among those timed here. Atoms count as bonded within 1.22 times the sum of their covalent radii plus 0.1 Å, and hollows of different stacking aren't told apart.", "search": "The learned potential PET-MAD began 36 scans and 80 guesses with the bonds half made, and refined the lowest. DFT tried 1 of the lowest paths, and a lower one may exist. Moves between sites and conformers are taken to be faster than the step. One calculator jumped between all these structures, which is the likely cause of any warning on its trajectory's energy.", "known_errors": ["Against 15 barriers of small molecules on Ru, Rh, Ir and NiAl, derived from measurements (three are those of functionals that match molecular beams, one of them RPBE), the mean absolute error was 0.41 eV (46% of the mean size) in rev-vdW-DF2, 0.50 (55%) in r²SCAN+rVV10, 0.35 (39%) in optB88-vdW and 0.16 (18%) in RPBE. On average rev-vdW-DF2 put the 7 from the gas 0.56 eV (77%) too low, the 5 splittings on the surface 0.29 eV (31%) too low and the 3 recombinations 0.28 eV (22%) too high. In rev-vdW-DF2, 29 differences between them of over 0.2 eV (0.87 on average) were 58% off, and 86% had the right sign. So rev-vdW-DF2 missed our pass mark (0.2 eV and 25%, with differences under 50% off and 85% right in sign). RPBE met it. Trends between faces are barely tested. No measured case had a halogen, a precursor or a large ligand, or was on Mo or a silicide.", "In all 26 whole reactions that were checked against tabulated enthalpies (of metal halides, carbonyls and RuO₄), all four methods put the way from the gaseous precursor to the film too far uphill, by a mean 1.6 to 1.9 eV a molecule (47% to 57% of the mean size). Their spread doesn't show this error, and how it's shared among the steps is unknown.", "A random 162 steps were searched again on PET-MAD alone, about three times as hard and from another seed. In rev-vdW-DF2 its top was over 0.1 eV lower (about 14% of a typical barrier) in 24, and that much higher in 11. Only 10 of the lower ones were converged saddles that lead to the products, and those were at most 0.5 eV lower.", "As a test of the program alone, VASP made r²SCAN+rVV10 single points on the same structures for 1099 steps of smaller fragments without spin. Its barriers differed from our DFT code's by a mean 0.004 eV (0.6% of their mean size), and by at most 0.03."], "outcome": "On the lowest proposed path DFT found no saddle, and its products relaxed straight back to the reactants. The path may rise further, so the barrier is a lower bound for it. The top is no stationary point: DFT relaxed it with its reacting coordinates held where PET-MAD's path was highest, and with springs on any other bond within the adsorbate that was about to part.", "top_above_the_reactants_eV": {"r²SCAN+rVV10": 2.34, "optB88-vdW": 2.0, "RPBE": 2.08}, "reaction_energy_eV": {"rev-vdW-DF2": 2.12, "r²SCAN+rVV10": 2.76, "optB88-vdW": 2.25, "RPBE": 2.3, "range": "0.64 eV, 27% of their mean size (0.64 eV without RPBE)", "signs": "agree"}, "rates": {"about": "By transition-state theory, at kT/h over the highest in free energy of the top and the two sides, with no tunnelling, diffusion or count of equivalent paths. Where two fragments meet, a constant is per site, and is to be multiplied by both coverages. The adsorbate's atoms vibrate harmonically on a rigid slab, with imaginary modes and those under 50 cm⁻¹ raised to that, which understates the entropy of what is loosely bound.", "°C": [200, 300, 400], "forward": {"rev-vdW-DF2_zero_point_change_to_the_top_eV": -0.01, "rev-vdW-DF2_prefactor_over_the_top_at_300_°C_per_s": "5.4e+11", "log10_rate_constant_per_s": {"rev-vdW-DF2": [-9.6, -5.5, -2.7], "r²SCAN+rVV10": [-16.5, -11.2, -7.5], "optB88-vdW": [-10.9, -6.6, -3.6], "RPBE": [-11.5, -7.1, -4.0], "range": [6.9, 5.7, 4.8], "range_without_RPBE": [6.9, 5.7, 4.8]}}, "backward": "In every method its free energy only falls, so it's at the theory's ceiling of kT/h, about 1e13 per s."}, "in_rev-vdW-DF2": {"apart": {"TiI*": "Ti to 1 N and 4 Ti; I to 1 Ti", "H*": "H to 1 Ti", "Ti*": "Ti to 2 N and 2 Ti", "HI*": "I to 1 Ti"}, "along_the_path": {"before": {"eV_against_the_top_on_the_structures_mesh": -1.36, "parting_Ti1–I2_Å": 2.79, "forming_I2–H3_Å": 3.3, "bonded": "Ti to 2 N and 2 Ti; I to 1 Ti; H to 1 N"}, "top": {"eV_against_the_top_on_the_structures_mesh": 0.0, "parting_Ti1–I2_Å": 4.71, "forming_I2–H3_Å": 1.76, "bonded": "Ti to 2 N and 2 Ti; I to 1 Ti; H to 1 N"}}, "at_the_top": {"bonds_to_the_slab_Å": {"Ti1–N(s)": [2.01, 2.03], "Ti1–Ti(s)": [2.44, 2.44], "I2–Ti(s)": [3.22], "H3–N(s)": [1.28]}, "own_bonds_Å": {"I2–H3": 1.76}, "bader_charge_e": 0.58, "bader_charges_e": {"Ti1": 0.81, "I2": -0.48, "H3": 0.25}, "work_function_eV": {"clean": 3.17, "with_it": 3.62}, "d_band_centre_of_the_bonded_atoms_when_clean_eV": 0.79, "largest_move_of_a_slab_atom_Å": 0.21, "wavenumbers_cm-1": "47i 40i 87 156 201 305 574 665 957", "structure_Å": "Ti1 0.00 0.00 1.60; I2 2.07 -4.03 2.90; H3 2.09 -4.72 1.27; Ti(s) 0.97 1.41 -0.15; Ti(s) -0.93 -1.43 -0.15; N(s) -1.16 0.77 0.14; N(s) 1.18 -0.79 0.15; Ti(s) 1.68 -2.89 -0.08; N(s) 2.09 -5.02 0.03"}}, "notes": ["In rev-vdW-DF2, r²SCAN+rVV10, optB88-vdW, RPBE the top lies below the reactants or the products, so the barrier is only the rise to the higher of those."], "run_times": ["a search for a fragment's poses with the learned potential PET-MAD (98 atoms): 104 s on 16 vCPUs (AMD EPYC).", "a search for a step's saddles with the learned potential PET-MAD (99 atoms): 943 s on 16 vCPUs (AMD EPYC).", "rev-vdW-DF2 search for a saddle and its ends in our DFT code, with the learned potential PET-MAD choosing the steps (99 atoms): 605 s on 16 vCPUs (AMD EPYC).", "rev-vdW-DF2 relaxation of a slab in our DFT code (96 atoms): 72 s on 16 vCPUs (Intel Xeon).", "rev-vdW-DF2 single point on a slab in our DFT code, with a search for lower electronic states, 3 runs (96 to 99 atoms): 50 to 317 s each on 16 vCPUs (AMD EPYC, Intel Xeon).", "r²SCAN+rVV10 single point on a slab in our DFT code, with a search for lower electronic states, 2 runs (96 to 99 atoms): 131 to 191 s each on 16 vCPUs (AMD EPYC).", "optB88-vdW single point on a slab in our DFT code, with a search for lower electronic states, 2 runs (96 to 99 atoms): 48 to 105 s each on 16 vCPUs (AMD EPYC, Intel Xeon).", "RPBE single point on a slab in our DFT code, with a search for lower electronic states, 2 runs (96 to 99 atoms): 47 to 68 s each on 16 vCPUs (AMD EPYC, Intel Xeon).", "rev-vdW-DF2 force constants of an adsorbate by finite differences in our DFT code (99 atoms): 259 s on 16 vCPUs (AMD EPYC)."]}